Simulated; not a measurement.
{"fragment": "AlH(CH3)", "formula": "AlCH4", "covered_by": "CO*, 12 in the cell, or 11.2 a nm²", "face": "RuAl(100)", "about": "Part of a network of reactions for the thermal atomic layer deposition of RuAl on itself. The slab was cut from the crystal at rev-vdW-DF2's lattice (a = 2.993 Å), and is 8.8 Å thick, with its lowest 57% of atoms held and Al outermost. In rev-vdW-DF2 it had the lowest surface energy of 8 endings of 5 low-index faces that aren't polar, each in its smallest cell, at chemical potentials midway between those of the film's equilibria with its two neighbouring solids. In rev-vdW-DF2's tests of this slab with Cl, CO and an adatom, a finer k-mesh than the energies' moved an energy of adsorption by up to 0.02 eV (0.9%), a wider cell (where the site was the same) by 0.02 eV (0.9%), and more held layers by 0.02 eV (1.2%), where the percentages are of those energies' mean size.", "method": "Plane-wave PAW DFT in our DFT code. rev-vdW-DF2 made the structures and vibrations, from starts that learned potentials proposed, and r²SCAN+rVV10, optB88-vdW and RPBE are single points on those structures. optB88-vdW is close kin to rev-vdW-DF2, so their agreement shows little. RPBE has no dispersion, so it binds large fragments too weakly, to the slab and to each other. A star marks what is adsorbed. Energies are electronic, with no zero-point energy unless they say so. PET-MAD ran with D3 dispersion. The slab is Al48Ru36, with its lowest 48 atoms held, in a cell of 1.07 nm² by 27.5 Å, with a dipole correction. Its k-mesh is 2×2 shifted for structures and 3×3 for energies, which are extrapolated from a Gaussian smearing of 0.2 eV. Each energy had a search for lower electronic states. rev-vdW-DF2's also tested for a magnet, and the other methods have spin only where it found one. In a bond or a structure the slab's atoms are marked (s) and the layer's (l), and z is from the slab's highest atom under the layer alone. Atoms count as bonded within 1.22 times the sum of their covalent radii plus 0.1 Å, and hollows of different stacking aren't told apart. Wavenumbers are with the slab held still, so by the reduced mass the stretch of a bond to one of its atoms is too low, by up to about half where that atom is much the lighter. The layer is held still too, so the stretch of a heavy atom's bond to one of its light atoms can be several times too low. The layer's copies are spectators, and whatever the equation names is added to them. Every structure has that same count, which stay whole on the slab but are arranged anew, and its energy is taken against the layer alone, as its own search arranged it, which needn't be the lowest way. What is added can squeeze the spectators into the rest of a small cell, which can cost more than on a wide face at this coverage. Only a metal atom that is added, bare or in a complex, may bond to spectators, and not if one of its ligands is their like. Any other bond to one counts as another species, and so as another step. Whether such a layer would form, or last at a process's temperature, isn't tested here.", "the_layer_alone_in_rev-vdW-DF2": {"copies_by_their_bonds": {"C to 1 Al": 12}}, "known_errors": ["Against 9 binding energies of H, O and small molecules on Ru, Rh and Ir, derived from measurements, the mean absolute error was 0.33 eV (29% of the mean size) in rev-vdW-DF2, 0.49 (43%) in r²SCAN+rVV10, 0.33 (29%) in optB88-vdW and 0.29 (25%) in RPBE. In rev-vdW-DF2, all of them were too strong. RPBE's error is mostly that of NH₃ and two alkanes, which it binds too weakly or not at all. In rev-vdW-DF2, 7 differences between them of over 0.2 eV (0.61 on average) were 25% off, and 100% had the right sign. So rev-vdW-DF2 missed our pass mark (0.2 eV and 25%, with differences under 50% off and 85% right in sign). Trends between faces are barely tested. No measured case had a halogen, a precursor or a large ligand, or was on Mo or a compound.", "In all 26 whole reactions that were checked against tabulated enthalpies (of metal halides, carbonyls and RuO₄), all four methods put the way from the gaseous precursor to the film too far uphill, by a mean 1.6 to 1.9 eV a molecule (47% to 57% of the mean size). Their spread doesn't show this error, and how it's shared among the steps is unknown.", "That check is of clean faces. Among spectators only two values were checked, water's binding among O on Ru and CO's barrier to burning among O on Rh (with 0.44 of a layer, against the measured 0.5), and the mean absolute error was 0.18 eV (20% of the mean size) in rev-vdW-DF2, 0.33 (37%) in r²SCAN+rVV10, 0.18 (21%) in optB88-vdW and 0.27 (30%) in RPBE. These are too few for a pass.", "A lower arrangement may exist. A fragment that is no step's reactant has seldom had such a start.", "Of 161 random states and tops on covered faces, a search twice as long from another seed found one lower by over 0.1 eV for 29 (18%), by 1.12 eV at most, and only a higher one for 25. It found one for 1 of the 2 that had none.", "In 14 random cases with no spin in the narrower cells, VASP's r²SCAN+rVV10 gave the saddles' heights over their two ends within 0.008 eV of this program's on average (1.0% of their mean size), and 0.04 eV at worst."], "search": "The learned potential PET-MAD relaxed 68 starts, and then 72 changes to the lowest. Some were set aside, as two spectators came within bonding distance (60 starts); it bonded to a spectator (1 start). Another learned potential relaxed the lowest again. DFT relaxed 4 of the proposed structures.", "reaction": "Al(solid) + CH4(g) → AlH(CH3)*", "its_energy_eV": {"covered": {"rev-vdW-DF2": 0.85, "r²SCAN+rVV10": 0.88, "optB88-vdW": 0.67, "RPBE": 1.85, "range": "1.18 eV, 111% of their mean size (0.21 eV without RPBE)", "signs": "agree"}, "clean": {"rev-vdW-DF2": 0.2, "r²SCAN+rVV10": 0.22, "optB88-vdW": 0.05, "RPBE": 0.54}}, "rise_from_the_clean_face_eV": {"rev-vdW-DF2": 0.66, "r²SCAN+rVV10": 0.66, "optB88-vdW": 0.62, "RPBE": 1.31, "range": "0.69 eV, 85% of their mean size (0.04 eV without RPBE)", "signs": "agree"}, "in_rev-vdW-DF2": {"bonded": "it lies clear of the slab; Al to a spectator's O (×2)", "bonded_on_the_clean_face": "Al to 4 Al and 1 Ru; H to 1 Al", "bonds_to_the_slab_Å": "none, and the nearest contact is 3.92 Å", "own_bonds_Å": {"Al1–C2": 1.94, "C2–H3": 1.1, "C2–H4": 1.09, "C2–H5": 1.1, "Al1–H6": 1.57}, "bader_charge_e": 0.95, "bader_charges_e": {"Al1": 2.35, "C2": -0.73, "H3": 0.01, "H4": 0.02, "H5": 0.0, "H6": -0.7}, "work_function_eV": {"the_layer_alone": 5.19, "with_it": 5.11}, "wavenumbers_cm-1": "107 123 175 211 219 321 521 579 664 672 756 1201 1403 1406 1945 2935 2992 3080", "to_the_nearest_spectators_Å": ["Al1–O(l) 1.86", "Al1–O(l) 1.99", "H4–O(l) 2.43"], "structure_Å": "Al1 0.00 0.00 3.89; C2 1.56 0.56 4.89; H3 1.27 1.39 5.57; H4 2.44 0.90 4.34; H5 1.87 -0.28 5.54; H6 -1.09 -0.88 4.60; O(l) -0.93 1.23 2.85; O(l) 0.59 -1.05 2.31; O(l) 4.41 1.64 3.12"}, "notes": ["AlH(CH3)* is bound differently on the clean face (Al to 4 Al and 1 Ru; H to 1 Al), so the two faces' values are of unlike states."], "doubts": ["Some of these results are doubtful; see the notes after them."], "notes_on_the_results": {"doubts": ["In rev-vdW-DF2 1 of 4 starts of AlH(CH3)* didn't stay as they were. The lowest of those bonded to a spectator, or changed or pushed off one, 0.45 eV below the given state, which may be short-lived."]}, "run_times": ["a search for a fragment's layers with the learned potential PET-MAD (132 atoms): 3,800 s on 16 vCPUs (AMD EPYC).", "anneals by molecular dynamics, and relaxations with a learned potential, and not DFT (108 atoms): 190 s on one shared H100.", "relaxations with a learned potential, and not DFT, 2 runs (108 to 114 atoms): 2 to 3 s each on one shared H100.", "rev-vdW-DF2 relaxation of a slab in our DFT code, 9 runs (108 to 114 atoms): 61 to 709 s each on 16 vCPUs (AMD EPYC, Intel Xeon).", "rev-vdW-DF2 single point on a slab in our DFT code, with a search for lower electronic states, 4 runs (108 to 114 atoms): 46 to 248 s each on 16 vCPUs (AMD EPYC, Intel Xeon).", "a search for a fragment's poses with the learned potential PET-MAD (90 atoms): 151 s on 16 vCPUs (AMD EPYC).", "a search for a fragment's poses among spectators with the learned potential PET-MAD (114 atoms): 868 s on 16 vCPUs (Intel Xeon).", "r²SCAN+rVV10 single point on a slab in our DFT code, with a search for lower electronic states, 2 runs (108 to 114 atoms): 197 to 307 s each on 16 vCPUs (Intel Xeon).", "optB88-vdW single point on a slab in our DFT code, with a search for lower electronic states, 2 runs (108 to 114 atoms): 51 to 95 s each on 16 vCPUs (AMD EPYC, Intel Xeon).", "RPBE single point on a slab in our DFT code, with a search for lower electronic states, 2 runs (108 to 114 atoms): 40 to 41 s each on 16 vCPUs (AMD EPYC).", "rev-vdW-DF2 force constants of an adsorbate by finite differences in our DFT code (114 atoms): 629 s on 16 vCPUs (AMD EPYC)."]}